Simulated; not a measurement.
{"material": "amorphous SiO₂/largely crystalline HfO₂ with an oxide layer of 75% Ti and 25% Te", "family": "dipole layers between amorphous silica and largely crystalline hafnia", "design": {"dopant": "Ti", "codopant": "Te", "share": 25}, "added_cations_1e14_per_cm2": {"Te": 1.81, "Ti": 5.44}, "method": "Learned potentials made this structure. NEP89 quenched the two films, and PET-MAD relaxed them, and then, with every mass set to 25 u, melted the middle of the stack at 5000 K, held it at 3200 K for 4.5 ps, cooled it to 1400 K in 9 ps and then to 100 K, and relaxed it. r²SCAN at 500 eV (PAW, Γ point, dipole correction) then relaxed it for up to 12 steps, towards 0.12 eV/Å. Atoms tagged 0 stayed where the potentials put them, and those tagged 2 moved as one body. The undoped stacks' and crystalline oxides' values were calculated beforehand in the DFT code, with the same PAW files. A threshold shift is the vacuum step of a blank, which is the same stack with a layer of HfO₂, less this stack's.", "check_against_measurements": "This method missed its check: for six elements, differences between mean shifts were 0.32 V off, where 0.25 was allowed and predicting no change gives 0.44. That supports a large change's direction, and not its size. The other quantities are unchecked. No measured shift was compared for Te. Measured with Ti alone, in other stacks: about +0.25 V for 1 nm of its oxide (Maeng et al., Applied Physics Letters 96, 082905, 2010).", "limits": "There is no silicon channel, gate metal or fixed charge, and the layer was put at the interface by hand. The potentials have no explicit long-range electrostatics. PET-MAD's energies favour large dipoles more than r²SCAN's do, so it probably exaggerates differences between layers. The slab's free faces can set its gap. The melt's height is fixed by an assumed volume for each oxide, which the added thickness mostly repeats.", "note": "This is one small glass. Its step scatters from glass to glass by 0.6 to 1.2 V, depending on the layer, so only the mean of many is a prediction. A state's shares are as the DFT code divides it among the atoms, and another division would give other shares.", "zero_of_the_shifts": "The blank only adds HfO₂ to HfO₂, which should shift nothing, yet its vacuum step lies 0.26 ± 0.05 V from that of the stack with no layer, for an unknown cause. So the zero of these shifts is unsure by about that much, and those from the blank were mostly more negative than the measured ones.", "threshold_shift_of_all_cells_V": {"mean": -0.373, "standard_error": 0.063, "cells": 126, "mean_from_the_stack_with_no_layer": -0.104}, "r2SCAN": {"vacuum_step_hafnia_less_silica_eV": -1.048, "slab_gap_eV": 3.53, "highest_filled_state_shares": {"O": 0.95, "Si": 0.0, "Hf": 0.04, "Ti": 0.0, "Te": 0.0}, "lowest_empty_state_shares": {"O": 0.24, "Si": 0.01, "Hf": 0.02, "Ti": 0.65, "Te": 0.08}, "threshold_shift_V": -0.541, "largest_force_left_eV_per_angstrom": 0.344, "dopants": {"Te": {"effective_coordination_number": 3.32, "oxygen_bond_angstrom": 1.929, "share_of_its_oxygens_on_Si": 0.43, "share_of_its_oxygens_on_Hf": 0.43}, "Ti": {"effective_coordination_number": 4.06, "oxygen_bond_angstrom": 1.83, "share_of_its_oxygens_on_Si": 0.41, "share_of_its_oxygens_on_Hf": 0.41}}, "Si_O_Si_bridges": 41, "oxygens_on_one_Si": 14, "O_O_bonds": 0}, "structure_from_the_learned_potentials": {"cell_angstrom": [10.5, 10.5, 29.0], "elements": "O Si O O Si O O O O O O O Si Si O O Si Si O O Si O O O O O O Si Si O Si Si O Si Si Si O Si O O O Si Si O O O O O Si Si O O Si Si O O O O O O Si O O O O Si O O O O Si O O O O Hf O O Hf O O O O O O O Hf O O O O O O Hf O O O O Hf O O O Hf Hf O O Hf Hf O O O O O O O O Hf O Hf O Hf Hf O Hf O Hf O Hf O Hf Hf O Hf O O Hf O Hf Hf O O Hf O Hf O Ti Ti Te O O Ti Te O O O Ti O Ti O O O O O O O Ti O O", "tags": "111010100010011100000100100111111011000101011111000100100001010010110010122222112211112221212122112212111122211111121222122221212111212122211211111111111111111111111111", "positions_angstrom": [[2.034, 5.484, 9.719], [1.825, 6.668, 10.766], [5.487, 2.85, 12.23], [10.174, 3.996, 5.091], [6.224, 0.653, 15.361], [6.128, 1.006, 5.569], [5.634, 1.219, 10.046], [4.032, 7.667, 8.193], [0.287, 7.834, 7.407], [8.171, 8.088, 7.757], [5.914, 0.154, 12.308], [9.475, 1.37, 5.483], [5.433, 10.312, 6.464], [4.441, 4.034, 11.967], [9.813, 8.672, 9.74], [2.99, 3.569, 12.519], [9.619, 8.668, 8.157], [2.504, 10.096, 6.725], [2.319, 4.42, 5.47], [2.261, 8.677, 5.923], [0.765, 8.012, 5.863], [6.943, 6.812, 9.852], [1.303, 0.606, 6.352], [10.314, 9.224, 5.252], [8.475, 7.779, 11.811], [5.412, 8.695, 6.146], [7.575, 3.194, 5.393], [2.749, 6.901, 13.6], [5.583, 10.257, 10.788], [4.318, 4.344, 10.361], [7.055, 7.866, 11.062], [9.128, 2.344, 10.244], [9.724, 3.798, 9.696], [4.936, 7.294, 6.888], [5.595, 6.623, 13.403], [3.035, 4.257, 9.367], [6.409, 2.52, 7.696], [6.594, 1.3, 8.757], [6.242, 6.45, 7.336], [2.149, 2.932, 9.713], [8.523, 5.543, 8.315], [9.932, 8.168, 11.26], [10.264, 0.127, 6.136], [8.127, 1.482, 9.262], [0.552, 3.116, 12.632], [2.874, 2.72, 15.249], [5.931, 7.616, 12.172], [6.837, 9.313, 10.367], [9.132, 2.937, 5.8], [0.816, 5.0, 5.724], [6.099, 10.469, 7.946], [2.152, 8.045, 10.03], [6.217, 2.586, 6.07], [9.75, 4.507, 8.189], [2.814, 6.557, 12.027], [9.269, 3.171, 7.404], [0.504, 5.069, 7.322], [4.152, 6.164, 6.012], [0.719, 6.55, 5.159], [4.244, 9.477, 10.326], [3.755, 4.588, 6.243], [4.256, 7.215, 14.119], [2.544, 9.824, 8.317], [3.454, 4.271, 7.806], [0.312, 6.803, 11.312], [7.463, 6.754, 8.328], [5.128, 5.228, 12.777], [10.488, 1.469, 10.51], [3.888, 0.28, 6.323], [4.923, 3.544, 5.744], [3.324, 8.743, 9.208], [9.679, 10.195, 7.599], [3.892, 0.575, 20.113], [2.77, 2.401, 21.889], [0.044, 2.393, 22.083], [4.174, 7.643, 22.379], [2.802, 0.644, 23.84], [8.054, 0.645, 23.84], [0.114, 3.902, 17.876], [6.786, 7.722, 20.114], [0.038, 5.89, 22.088], [8.048, 4.144, 23.854], [8.894, 4.163, 20.312], [6.218, 5.609, 19.125], [7.029, 1.665, 14.363], [6.794, 0.728, 20.138], [9.421, 4.14, 22.379], [2.798, 4.142, 23.849], [0.364, 0.638, 23.898], [0.331, 3.849, 15.91], [2.762, 5.887, 21.892], [3.886, 4.137, 20.195], [8.012, 5.888, 21.893], [8.022, 5.98, 19.806], [8.021, 2.404, 21.893], [0.045, 9.388, 22.08], [3.443, 8.905, 18.137], [5.939, 7.353, 16.896], [1.512, 2.392, 23.471], [8.051, 7.641, 23.844], [3.86, 7.668, 20.307], [5.61, 7.648, 23.909], [5.24, 7.554, 18.818], [1.502, 3.825, 14.32], [9.958, 9.838, 15.035], [9.234, 7.69, 19.936], [4.174, 4.144, 22.378], [6.763, 2.396, 23.476], [5.291, 9.392, 22.087], [9.292, 2.326, 18.256], [1.362, 0.669, 20.14], [2.293, 10.281, 16.105], [5.994, 9.493, 18.566], [1.32, 3.978, 19.733], [3.93, 2.469, 18.183], [0.36, 7.641, 23.904], [5.074, 4.239, 18.159], [5.614, 0.644, 23.901], [9.426, 7.639, 22.376], [5.607, 4.144, 23.907], [7.738, 9.475, 19.719], [4.18, 0.646, 22.375], [2.799, 7.641, 23.846], [6.758, 5.893, 23.479], [5.295, 2.396, 22.086], [8.065, 2.359, 19.815], [5.288, 5.896, 22.092], [2.306, 9.303, 19.835], [2.769, 9.391, 21.89], [2.477, 5.723, 19.7], [10.495, 7.316, 18.202], [3.846, 5.934, 18.202], [1.511, 9.388, 23.471], [6.352, 2.878, 18.988], [8.021, 9.391, 21.891], [2.563, 2.362, 19.702], [0.357, 4.14, 23.905], [9.431, 0.64, 22.373], [6.761, 9.393, 23.473], [8.26, 2.395, 11.629], [1.218, 2.036, 18.077], [1.507, 5.888, 23.475], [9.277, 0.611, 20.234], [5.38, 0.98, 18.701], [6.286, 4.704, 16.61], [7.106, 6.272, 16.223], [0.053, 0.698, 18.754], [1.599, 2.09, 11.4], [0.046, 9.329, 12.201], [1.129, 7.846, 16.56], [3.061, 0.998, 14.945], [2.853, 8.466, 16.365], [6.005, 1.23, 16.824], [6.829, 6.471, 14.42], [8.759, 10.031, 17.93], [6.808, 1.761, 12.575], [7.081, 9.768, 15.427], [8.633, 9.343, 16.225], [1.367, 7.478, 19.819], [2.068, 5.69, 14.38], [1.819, 0.665, 13.612], [0.682, 9.475, 18.489], [4.723, 0.379, 14.744], [1.936, 8.272, 13.945], [9.121, 5.584, 18.122], [0.755, 9.68, 13.818], [8.752, 7.581, 16.597], [1.155, 5.702, 18.047]]}, "structure_after_r2SCAN": {"cell_angstrom": [10.5, 10.5, 29.0], "elements": "O Si O O Si O O O O O O O Si Si O O Si Si O O Si O O O O O O Si Si O Si Si O Si Si Si O Si O O O Si Si O O O O O Si Si O O Si Si O O O O O O Si O O O O Si O O O O Si O O O O Hf O O Hf O O O O O O O Hf O O O O O O Hf O O O O Hf O O O Hf Hf O O Hf Hf O O O O O O O O Hf O Hf O Hf Hf O Hf O Hf O Hf O Hf Hf O Hf O O Hf O Hf Hf O O Hf O Hf O Ti Ti Te O O Ti Te O O O Ti O Ti O O O O O O O Ti O O", "tags": "111010100010011100000100100111111011000101011111000100100001010010110010122222112211112221212122112212111122211111121222122221212111212122211211111111111111111111111111", "positions_angstrom": [[2.132, 5.414, 9.744], [1.807, 6.604, 10.755], [5.554, 2.846, 12.51], [10.174, 3.996, 5.091], [6.725, 0.399, 15.534], [6.128, 1.006, 5.569], [5.641, 1.245, 10.057], [4.032, 7.667, 8.193], [0.287, 7.834, 7.407], [8.171, 8.088, 7.757], [5.86, 0.164, 12.329], [9.475, 1.37, 5.483], [5.433, 10.312, 6.464], [4.466, 3.896, 11.924], [9.814, 8.721, 9.741], [2.996, 3.411, 12.433], [9.619, 8.668, 8.157], [2.504, 10.096, 6.725], [2.319, 4.42, 5.47], [2.261, 8.677, 5.923], [0.765, 8.012, 5.863], [6.939, 6.849, 9.845], [1.303, 0.606, 6.352], [10.314, 9.224, 5.252], [8.476, 7.808, 11.794], [5.412, 8.695, 6.146], [7.575, 3.194, 5.393], [2.733, 6.693, 13.684], [5.569, 10.281, 10.798], [4.398, 4.061, 10.296], [7.057, 7.909, 11.051], [9.131, 2.336, 10.257], [9.726, 3.788, 9.694], [4.936, 7.294, 6.888], [5.524, 6.58, 13.26], [3.055, 4.137, 9.373], [6.409, 2.52, 7.696], [6.594, 1.3, 8.757], [6.242, 6.45, 7.336], [2.118, 2.853, 9.769], [8.523, 5.543, 8.315], [9.948, 8.143, 11.241], [10.264, 0.127, 6.136], [8.135, 1.476, 9.262], [0.673, 2.77, 12.939], [3.262, 2.474, 15.197], [5.905, 7.666, 12.131], [6.847, 9.367, 10.38], [9.132, 2.937, 5.8], [0.816, 5.0, 5.724], [6.099, 10.469, 7.946], [2.2, 7.992, 10.062], [6.217, 2.586, 6.07], [9.75, 4.507, 8.189], [2.648, 6.442, 12.101], [9.269, 3.171, 7.404], [0.504, 5.069, 7.322], [4.152, 6.164, 6.012], [0.719, 6.55, 5.159], [4.246, 9.498, 10.306], [3.755, 4.588, 6.243], [4.24, 7.167, 14.061], [2.544, 9.824, 8.317], [3.454, 4.271, 7.806], [0.244, 6.728, 11.148], [7.463, 6.754, 8.328], [4.985, 5.276, 12.521], [10.485, 1.49, 10.608], [3.888, 0.28, 6.323], [4.923, 3.544, 5.744], [3.323, 8.734, 9.212], [9.679, 10.195, 7.599], [4.687, 0.409, 20.376], [3.544, 2.242, 22.19], [0.818, 2.234, 22.384], [4.948, 7.484, 22.68], [3.576, 0.485, 24.141], [8.828, 0.486, 24.141], [0.845, 3.899, 18.301], [7.48, 7.511, 20.368], [0.812, 5.731, 22.389], [8.822, 3.985, 24.155], [9.668, 4.005, 20.543], [7.091, 5.512, 19.081], [7.37, 1.376, 14.388], [7.588, 0.535, 20.31], [10.195, 3.981, 22.68], [3.572, 3.983, 24.15], [1.137, 0.479, 24.199], [0.891, 3.688, 16.335], [3.535, 5.728, 22.192], [4.686, 3.991, 20.516], [8.785, 5.728, 22.194], [8.758, 5.836, 20.095], [8.795, 2.244, 22.194], [0.819, 9.229, 22.381], [4.096, 8.707, 18.346], [6.167, 7.232, 16.925], [2.286, 2.233, 23.772], [8.825, 7.482, 24.145], [4.649, 7.548, 20.556], [6.383, 7.488, 24.21], [5.961, 7.372, 18.984], [1.731, 3.543, 14.555], [10.312, 9.531, 15.251], [9.987, 7.522, 20.477], [4.948, 3.985, 22.679], [7.537, 2.237, 23.777], [6.064, 9.233, 22.388], [10.127, 2.138, 18.598], [2.19, 0.639, 20.55], [2.799, 10.236, 16.46], [6.698, 9.303, 18.808], [2.111, 3.896, 20.128], [4.718, 2.315, 18.467], [1.133, 7.482, 24.204], [5.832, 4.073, 18.379], [6.388, 0.485, 24.202], [10.2, 7.48, 22.677], [6.381, 3.985, 24.208], [8.467, 9.2, 19.997], [4.954, 0.487, 22.676], [3.573, 7.482, 24.147], [7.532, 5.734, 23.78], [6.069, 2.238, 22.387], [8.832, 2.174, 20.098], [6.061, 5.736, 22.393], [3.153, 9.218, 20.155], [3.542, 9.232, 22.191], [3.252, 5.628, 20.039], [11.252, 7.334, 18.724], [4.593, 5.724, 18.548], [2.285, 9.229, 23.772], [7.174, 2.727, 19.174], [8.794, 9.232, 22.192], [3.405, 2.312, 20.034], [1.131, 3.98, 24.206], [10.205, 0.481, 22.674], [7.535, 9.234, 23.774], [8.237, 2.391, 11.628], [2.064, 2.041, 18.444], [2.281, 5.729, 23.776], [10.039, 0.388, 20.466], [6.158, 0.816, 18.913], [6.597, 4.472, 16.606], [7.15, 6.101, 16.008], [0.986, 0.698, 19.176], [1.65, 1.975, 11.482], [0.146, 9.211, 12.23], [1.652, 7.794, 16.936], [3.481, 0.725, 15.065], [3.353, 8.41, 16.614], [6.712, 1.019, 17.003], [6.73, 6.244, 14.239], [9.421, 8.754, 18.153], [6.883, 1.692, 12.66], [7.553, 9.505, 15.598], [9.017, 8.686, 16.291], [2.147, 7.414, 20.231], [2.323, 5.375, 14.476], [2.239, 0.25, 13.782], [1.499, 9.455, 18.893], [5.174, 0.107, 15.056], [1.803, 7.927, 14.153], [9.985, 5.671, 18.514], [0.929, 9.466, 13.861], [8.86, 6.932, 16.04], [1.933, 5.662, 18.432]]}, "run_times": ["melt and quench of 2 cells with the learned potential PET-MAD, 64 runs (168 atoms): 2,744 to 5,994 s each on 4 vCPUs (AMD EPYC, Intel Xeon).", "r²SCAN relaxation, 128 runs (168 atoms): 97 to 1,153 s each on 16 vCPUs (AMD EPYC, Intel Xeon).", "HSE06 single point, 4 runs (168 atoms): 422 to 689 s each on 16 vCPUs (AMD EPYC, Intel Xeon)."]}